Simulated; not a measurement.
{"formula": "La2Sc2Ge2H", "space_group": "I4/mmm", "property": "electric field gradients and quadrupole couplings", "method": {"name": "r²SCAN", "program": "dft", "known_error": "In our tests on 74 crystals, none a known magnet or with a U, 83 quadrupole couplings lay typically 10% from the measured ones, but small ones can be far off, and in four salts with nearly degenerate d orbitals Fe's Mössbauer splittings were mostly 1.6 to 3 times too large."}, "notes": ["The gradients are for atoms at rest. Vzz is the tensor's principal value of largest size. A coupling is the size of eQVzz/h, for the isotope's tabulated quadrupole moment Q (Stone, IAEA, INDC(NDS)-0833, 2021).", "The gradients are those of the magnetic state, whose order, uneven filling of the orbitals or slight distortion can give a site a gradient or an asymmetry that the structure's symmetry forbids. Where it makes a site's atoms differ, the largest is given. An NQR line leaves out the hyperfine field of that order, which would split it.", "Our tests had no ²H.", "The remaining notes are on the crystal's structure and ground state.", "r²SCAN can give a metal moments that are too large, or that the real one lacks, and can choose the wrong order."], "caution": "Some of these results are doubtful; see the notes after them.", "structure": {"cell": {"a": 4.364, "c": 16.306}, "sites": [["La", "4e", 0, 0, 0.1778], ["Sc", "4c", 0, 0.5, 0], ["Ge", "4e", 0, 0, 0.3814], ["H", "2a", 0, 0, 0]], "relaxed_in": "r²SCAN", "starting_structure": "a calculated one from the Alexandria database"}, "values": {"sites": {"La": {"Vzz_1e21_V_per_m2": 3.56, "asymmetry": 0.0, "isotope": "139La", "quadrupole_coupling_size_MHz": 17.7, "highest_NQR_line_MHz": 3.8}, "Sc": {"Vzz_1e21_V_per_m2": 1.4, "asymmetry": 0.05, "Vzz_axis": "at right angles to c (towards a neighbouring H)", "isotope": "45Sc", "quadrupole_coupling_size_MHz": 7.47, "highest_NQR_line_MHz": 1.6}, "Ge": {"Vzz_1e21_V_per_m2": -1.06, "asymmetry": 0.0, "isotope": "73Ge", "quadrupole_coupling_size_MHz": 5.04, "highest_NQR_line_MHz": 0.839}, "H": {"Vzz_1e21_V_per_m2": -0.51, "asymmetry": 0.0, "isotope": "2H", "quadrupole_coupling_size_MHz": 0.035, "highest_NQR_line_MHz": 0.026}}}, "ground_state": {"method": "r²SCAN", "program": "dft", "energy_above_hull_meV_per_atom": 5, "magnetic_order": "ferromagnetic"}, "notes_on_the_results": {"notes": ["Among the atoms of Sc, Vzz lies along 2 different directions.", "At La, Ge and H, a coarser mesh of k-points may change the gradient by up to a quarter, or by 0.04 × 10²¹ V/m² where it is small."]}, "run_times": {"this_property": ["r²SCAN single point with electric field gradients, 2 runs (7 atoms, spin-polarised): 37 s (2,700 k-points) and 41 s (1,600 k-points) on 16 vCPUs (Intel Xeon)."]}}